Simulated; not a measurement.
{"formula": "YZnGe", "space_group": "P6_3/mmc", "property": "surface energy and work function", "of": {"face": "(1 0 -1 0)", "termination": "half a plane of Y, with ZnGe at 1.21 Å beneath it as cut"}, "method": {"name": "r²SCAN on a slab", "program": "dft", "known_error": "In our r²SCAN tests, work functions were 0.2 eV too low on average and up to 0.7 (37 faces of 16 crystals), and five elements' mean surface energies within 21% of measurement; compounds' are untested."}, "notes": ["The surface stress is rough: in our test on one face of a metal, it went from 0.8 to 1.9 N/m with the mesh and the thickness.", "The cut leaves half of one plane on each side, and a face that ends in a whole plane can have very different values.", "The cut breaks 21.0 Y–Zn (2.93 to 3.36 Å), 15.0 Y–Ge (3.03 to 3.24 Å) and 6.0 Zn–Ge (2.47 Å) bonds per nm², for the two new faces together.", "The slab is bare and stoichiometric. A learned potential (PET-OMat) chose its cut and starting positions, from which r²SCAN relaxed it. A reconstruction may have been missed, and no other thickness was tried."], "caution": "The crystal's structure or ground state is in some doubt; see the notes after the results.", "values": {"surface_energy_J_per_m2": 1.57, "work_function_eV": 3.19, "tensile_surface_stress_averaged_over_directions_N_per_m": 1.0, "outer_atoms_move_out_from_slab_middle_A": {"Y": -0.32}}, "structure": {"cell": {"a": 4.189, "c": 15.889}, "sites": [["Y", "2a", 0, 0, 0], ["Y", "2b", 0, 0, 0.25], ["Zn", "4f", "1/3", "2/3", 0.1464], ["Ge", "4f", "1/3", "2/3", 0.6146]], "relaxed_in": "r²SCAN", "starting_structure": "a calculated one from the Materials Project", "slab": {"atoms": 36, "thickness_A": 10.9, "surface_cell": {"a": 4.19, "b": 15.89, "gamma": 90.0}}}, "ground_state": {"method": "r²SCAN", "program": "dft", "energy_above_hull_meV_per_atom": 0, "magnetic_order": "none"}, "notes_on_the_results": {"notes": ["Another cut of this face gives 1.58 J/m².", "The remaining notes are on the crystal's structure and ground state.", "Learned potentials relaxed some other structures of this formula and put them higher, and DFT didn't calculate them, so one may still be lower."]}, "run_times": {"this_property": ["The learned potential PET-OMat, first guess at the structure, which DFT may not use (12 atoms): 8 s on 4 vCPUs (AMD EPYC).", "The learned potential PET-OMat, screening and relaxations of candidate slabs, 3 runs (at most 112 atoms): from 41 s (1 face) to 3.8 min (14 faces) on 16 vCPUs, summing to 5.9 min.", "r²SCAN relaxation in a fixed cell (48 atoms, 18 k-points, cell with vacuum, 6 steps): 88 s on 16 vCPUs (AMD EPYC).", "r²SCAN single point, 3 runs: from 14 s (12 atoms, 845 k-points) to 6.6 min (48 atoms, 39 k-points, cell with vacuum) on 4 vCPUs (Intel Xeon), summing to 9.5 min.", "r²SCAN relaxation in a fixed cell, 4 runs (cell with vacuum): from 36 s (12 atoms, 81 k-points, 4 steps) to 2.0 min (36 atoms, 27 k-points, 8 steps) on 16 vCPUs (Intel Xeon), summing to 5.3 min.", "r²SCAN single point (12 atoms, 169 k-points, cell with vacuum): 43 s on 4 vCPUs (Intel Xeon).", "r²SCAN single point, 5 runs: from 23 s (24 atoms, 520 k-points) to 1.8 min (36 atoms, 52 k-points, cell with vacuum) on 16 vCPUs, summing to 5.0 min.", "Together these used 5.4 vCPU-hours.", "These runs were for 5 cuts of its faces together."]}}